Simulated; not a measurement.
{"film": "Rh", "face": "Rh(111)", "precursor": "Rh(cod)Cp", "co_reactants": ["O3"], "abbreviations": {"cod": "1,5-cyclooctadiene, C8H12", "CpH": "cyclopentadiene, C5H6", "Cp": "cyclopentadienyl, C5H5"}, "about": "A calculated cycle of thermal atomic layer deposition (ALD), in growth on one face of the film itself, so it says nothing of nucleation on another material. Its values are calculated, and use a measurement only where they say so. The precursor and the process may never have been tried, and volatility wasn't calculated. * marks an adsorbed species, (g) a gas and (s) a solid. Formulas show which atoms are joined, and no multiple bonds.", "caveat": "In rev-vdW-DF2's tests of this slab with Cl, CO and an adatom, a finer k-mesh than the energies' moved an energy of adsorption by up to 0.01 eV (0.6%), a wider cell (where the site was the same) by 0.04 eV (2.1%), and more held layers by 0.06 eV (3.0%), where the percentages are of those energies' mean size. The clean slab has no moment in rev-vdW-DF2, but r²SCAN+rVV10 has a magnetic state that is 3 meV an atom lower, which isn't used.", "series": ["Thermal ALD on Rh(111) with O3, in which the metal's precursor changes", "Thermal ALD on Rh(111) from Rh(cod)Cp, in which the co-reactant changes", "Thermal ALD from Rh(cod)Cp and O3, in which the film or its face changes"], "conditions": "Rh(cod)Cp at 10 Pa for 2 s, then O3 at 100 Pa for 10 s, each followed by 5 s in vacuum.", "method": {"slab": "The slab was cut from the crystal at rev-vdW-DF2's lattice (a = 3.811 Å), and is 6.6 Å thick, with its lowest 50% of atoms held.", "dft": "Plane-wave PAW DFT in our DFT code. Each adsorbed fragment and each step was calculated alone on a slab about 11 to 14 Å wide. Learned potentials proposed poses and paths, and rev-vdW-DF2 gave the structures and the adsorbates' harmonic vibrations. r²SCAN+rVV10, optB88-vdW and RPBE are single points on those. optB88-vdW is close kin to rev-vdW-DF2, so their agreement shows little. RPBE has no dispersion, and can leave a molecule unbound on those structures, which acts as a false barrier to its landing, so its kinetics means little for bulky precursors. r²SCAN+rVV10 would make this slab a magnet, so for states with a moment it ran without spin, and rev-vdW-DF2's change with spin was added. ", "network": "The steps were listed by rule: the loss of each ligand, the scissions of small fragments, chosen transfers of H and of ligands, and the ways to volatile products. A step outside that list may be faster. A metal complex or silane that any of our cycles doses is taken only in the pose in which it lands, even where a step makes it on the face. Some have a form that is lower by 0.2 to about 2 eV, so such a step can be far too slow. A larger ligand breaks down only by the one or two routes that a rough search with the learned potential PET-MAD found easiest, and takes H in one order. That choice matters: for one Ru precursor, adding other cycles' carbon fragments cut the growth 7 to 600 times, and the precursor's own deposition thousands of times.", "rates": "Harmonic transition-state theory, on the adsorbates' own modes less a saddle's lowest, with those under 50 cm⁻¹ raised to that, and ideal gases with their full entropy. There's no tunnelling, and equivalent paths count once. Diffusion and a molecule's landing in its adsorbed state are assumed to have no barrier. An atom joins or leaves a solid, with no barrier, as a bare adatom. On a flat face a lone one usually lies well above the solid, so the last ligand may leave more easily at a real step or island. A metal atom can also do so with one of the face's O, as at a kink, and in a further run with one halogen. Either can give etching, which may or may not be real. Where DFT's layers of a compound film's own elements, or of Al or Zn, gather into islands, atoms also pass straight between those and the solids, which can speed etching as well as growth, though a step's values are a lone adatom's. Other atoms first have to leave theirs.", "simulation": "Our own mean-field rate equations, with 15 sites a nm² and nothing fitted to measurements, ran from the clean face for up to 100 cycles. Residues can go on building up for thousands, so even a growth that isn't marked as still changing may later fall, or stop. By-products never return, one with a metal, Si or B but no C or H leaves no faster than its vapour pressure in that functional allows (where it isn't also a reactant, and the calculated solids and 100 Pa of O2 can make it up; RPBE's is often many powers of ten above the others', and can give false etching), and the face keeps its structure. In a cycle, residues stay on top and block the face, and a solid that their chemical potentials favour is only noted. The precursor was also run by itself, on the steps that all its cycles on this face share, and once more with its metal's carbides, nitrides, oxides and phosphides free to grow and one atomic layer of the film within reach. Any carbon of its own can also become graphite, with no barrier, in a third such run, and in no other. In those three its own O, and its N except on a nitride, are crowded as its other fragments are. No other solid has a surface of its own, so the model can miss the growth of an oxide that ends a real window. The cycles ended sooner only where they repeated exactly, or were very slow to integrate. Any others are marked as still changing if their deposit varied by over 5% plus 0.005 atoms a nm² in the last 30, unless they swing. A swing's mean can depend on the time steps. Bare foreign adatoms that are under 1e-20 a site name no solid, unless the face also holds islands of them, or bare carbon chains.", "crowding": "A fragment's binding weakens as in DFT's layers of it, or of one with the same two or more atoms other than H, and steeply beyond the densest, which a small cell can make too sharp for a large ligand. Any other, and NH3, is raised by the layer's spreading pressure times its van der Waals footprint, and if it's volatile by at most its binding. Any attraction in DFT's layers is left out, unless single atoms gather into islands. A gas with a calculated vapour pressure counts as volatile above 1e-4 Pa, a sharp switch that can itself start or stop the growth. Only this cycle's own layers lend their curves, so another cycle on this face may crowd the same fragment differently. A molecule that may lie on top of the layer takes almost no room, so one that evaporates slowly can pile up past a layer. A metal complex's saddle is raised as its reactants are, and any other by the mean of its two sides. There are no hydrogen bonds between unlike species, so NH3 and H2O are hindered too much. In 5678 of our rev-vdW-DF2 calculations of a fragment or a saddle in a layer of another, made after this rule was chosen, the mean rise was 0.52 eV, and 0.80 eV by this rule, whose mean error was 0.50 eV (77% of the rises' mean size). 40% of those layers were of O, CO, Cl or F, and 75% on pure metals. A full layer can jam, since a step's products need their whole size in it, which can give a false lack of growth. Growth can be very sensitive to those sizes: making one residue 7% smaller cut one cycle's a hundredfold, and giving fragments that differ only in H their own sizes, in place of one, moved some onsets by over 200 K, in several functionals alike. The model also assumes that H crowds only H, that bare metal atoms crowd only each other, that a co-reactant's own O, N, halogen, Si, B, Al or Zn species crowd only each other (but for O beside a halide or oxide precursor), and that all the rest crowd each other. In DFT's layers those groups do crowd each other. The assumption stands in for a real layer's defects and for reactions on top of it, so the groups' amounts can add up to more than a real face holds. One further run has a single group. Where a layer was calculated in two cells, and its lone fragment binds more strongly in the wider one than in the narrower, that gain counts as part of the crowding here, also for the fragments that take its curve, and so isn't in the printed steps."}, "checks_against_measurements": ["This model missed our pass mark against published processes (70% of each outcome right, and temperatures within 50 K, better than guessing their median and 75% in order). So did an earlier version, whose cases guided its changes. It ran at its own doses, on flat faces, and is fitted to no case, but wasn't built blind to any. Growth counted, self-limited or not, at any temperature that the paper tried, unless one foreign solid stayed favoured. The figures are rev-vdW-DF2's. Its new cases are too few for a pass. Of 6 processes that grew the metal, it grew it in 3, but all of those are just old cases with one more dose. In 6 that grew an oxide or a nitride, it grew no metal, but nothing else either. For 7 precursors, its temperatures of decomposition were a mean 219 K from the published ones (42% of the absolute temperature; +162 K with its sign), or 120 K (23%; +40 K) if their carbon can become graphite, against 85 K for guessing their median. Many of the published ones are only upper bounds, and one is disputed. On the old cases, which are no test of the changes, it grew the metal in 19 of the 24 that did (RPBE in 4, and rev-vdW-DF2 in 2 if every adsorbate crowds every other), and wrongly in 3 of the 11 that didn't. It was off by 78 K (16%; +58 K) in 18 lowest reported temperatures of growth, against 47 K for guessing, and by 267 K (50%; +255 K) in 8 of decomposition, or 126 K (24%; +37 K) with graphite, against 86 K. Temperatures outside 50 to 650 °C count as those ends, and without graphite 9 of the 15 precursors didn't decompose below 650 °C. Most of the processes that grew the metal burn the ligands of Ru, Rh or Ir, and none confirms the model's growth from a chloride, or of a silicide or an aluminide.", "Against the tabulated enthalpies of 26 whole reactions of 12 precursors (halides, carbonyls and RuO₄), for each molecule of precursor, the mean absolute error was 1.57 eV (47% of the mean size) in rev-vdW-DF2, 1.59 (47%) in r²SCAN+rVV10, 1.94 (57%) in optB88-vdW and 1.76 (52%) in RPBE. Every one was too far uphill in every method, so the methods' spread doesn't show this error. VASP repeated three of them in all but RPBE, and was a further 0.05 to 0.36 eV uphill (2% to 13% of the error). In rev-vdW-DF2, 93 differences between them of over 0.3 eV (5.1 on average) were 15% off, and 95% had the right sign. So rev-vdW-DF2 missed our pass mark (0.5 eV and 15%). For 3 that burn two precursors' ligands, the mean absolute error was 5.53 eV (8.9% of the mean size) in rev-vdW-DF2, 4.46 (7.1%) in r²SCAN+rVV10, 5.67 (9.1%) in optB88-vdW and 4.88 (7.8%) in RPBE. So rev-vdW-DF2 missed our pass mark (the same).", "Against 15 barriers of small molecules on Ru, Rh, Ir and NiAl, derived from measurements (three are those of functionals that match molecular beams, one of them RPBE), the mean absolute error was 0.41 eV (46% of the mean size) in rev-vdW-DF2, 0.50 (55%) in r²SCAN+rVV10, 0.35 (39%) in optB88-vdW and 0.16 (18%) in RPBE. On average rev-vdW-DF2 put the 7 from the gas 0.56 eV (77%) too low, the 5 splittings on the surface 0.29 eV (31%) too low and the 3 recombinations 0.28 eV (22%) too high. In rev-vdW-DF2, 29 differences between them of over 0.2 eV (0.87 on average) were 58% off, and 86% had the right sign. So rev-vdW-DF2 missed our pass mark (0.2 eV and 25%, with differences under 50% off and 85% right in sign). RPBE met it. Trends between faces are barely tested. No measured case had a halogen, a precursor or a large ligand, or was on Mo or a silicide.", "Against 9 binding energies of H, O and small molecules on Ru, Rh and Ir, derived from measurements, the mean absolute error was 0.33 eV (29% of the mean size) in rev-vdW-DF2, 0.49 (43%) in r²SCAN+rVV10, 0.33 (29%) in optB88-vdW and 0.29 (25%) in RPBE. In rev-vdW-DF2, all of them were too strong. RPBE's error is mostly that of NH₃ and two alkanes, which it binds too weakly or not at all. In rev-vdW-DF2, 7 differences between them of over 0.2 eV (0.61 on average) were 25% off, and 100% had the right sign. So rev-vdW-DF2 missed our pass mark (0.2 eV and 25%, with differences under 50% off and 85% right in sign). Trends between faces are barely tested. No measured case had a halogen, a precursor or a large ligand, or was on Mo or a compound."], "this_network": {"fragments": 104, "steps": {"with a saddle": 180, "with an estimated top": 8, "dropped, since a fragment of theirs falls apart by itself": 1, "left out for want of a value": 1}, "layers": 13, "left_out": ["CH2* + O* → CH* + OH*"]}, "how_steps_are_given": "Each functional's list is the reaction energy and the barrier (electronic, in eV), and log10 of the rate constant per second at 200, 300 and 400 °C. All are for the bare face, and count from reactants that lie apart, so crowding changes them. A rate is the constant times each reactant's coverage, and a landing's is for one site at its dose's pressure. The bonds and the prefactor are rev-vdW-DF2's, and the prefactor goes with the electronic barrier at 300 °C. The lists of fastest steps rank only scissions, chosen transfers and desorption, and not additions or most other reverse steps, which may be faster.", "cycle": {"simulation": "rev-vdW-DF2's at 325 °C", "outcome": "self-limited growth", "its last cycle's balance for each Rh atom, to two figures, without traces but with side reactions, which an endless supply of gas can make huge": "Rh(cod)Cp(g) + 9.7e+06 O3(g) → Rh(s) + 12 CO2(g) + 0.94 CO(g) + 3.2 H2(g) + 1.4e+07 O2(g) + 5.3 H2O(g)", "route": "One closed route along that cycle's net flows, for one unit of Rh. Others run beside it, so its net reaction needn't be the balance.", "net": {"reaction": "Rh(cod)Cp(g) + 69/2 O3(g) → Rh(s) + 13 CO2(g) + 69/2 O2(g) + 17/2 H2O(g)", "electronic energy, and free energy at 200, 300 and 400 °C with each gas at 1 bar, in eV": {"rev-vdW-DF2": [-117.1, -130.92, -133.93, -136.86], "r²SCAN+rVV10": [-133.36, -147.18, -150.19, -153.12], "optB88-vdW": [-118.93, -132.75, -135.75, -138.69], "RPBE": [-122.1, -135.92, -138.93, -141.86]}, "agreement": "The functionals agree on the sign at 300 °C, where they differ by up to 16.26 eV, or 12% of its mean size.", "by_other_methods": {"about": "Enthalpy at 298 K, partly from measurement. The gases and the solid's free atoms are in each method, in Gaussians, with rev-vdW-DF2's vibrations. The atoms condense by their elements' measured enthalpies of sublimation (CRC Handbook, 2000), and a compound forms from its elements in rev-vdW-DF2. It has no spin–orbit coupling, whose lowering of a heavy atom would put deposition further downhill. No rate or simulation uses it. Against the tabulated enthalpies of 12 reductions of gaseous halides and oxides by H₂, the mean absolute error was 0.46 eV (20% of the mean size) in ωB97M-V, 0.55 (23%) in ωB97M(2) and 0.35 (15%) in CCSD(T). So ωB97M-V missed our pass mark (0.5 eV and 15%). On the 26 reactions by which the slabs' methods were checked, the mean absolute error was 0.72 eV (21% of the mean size) in ωB97M-V, 0.85 (25%) in ωB97M(2) and 0.32 (9.4%) in CCSD(T). On the 3 that burn ligands, the mean absolute error was 1.68 eV (2.7% of the mean size) in ωB97M-V, 1.68 (2.7%) in ωB97M(2) and 0.32 (2.1%) in CCSD(T) (on the 1 that gave a value). No scored case had Rh or Ir.", "enthalpy_at_25_°C_eV": {"CCSD(T)": -129.92, "ωB97M-V": -140.55, "ωB97M(2)": -138.78}}}, "doses": [{"dose": "Rh(cod)Cp", "sum": "Rh(cod)Cp(g) + 15/2 O* → Rh(s) + 3 CCHCHC* + CO2(g) + 11/2 H2O(g)", "steps": [{"step": "Rh(cod)Cp(g) → Rh(cod)(Cp)*", "rev-vdW-DF2": [-1.54, 0.0, 3.7, 3.6, 3.6], "r²SCAN+rVV10": [-1.93, 0.0, 3.7, 3.6, 3.6], "optB88-vdW": [-1.51, 0.0, 3.7, 3.6, 3.6], "RPBE": [0.18, 0.18, -3.3, -2.9, -2.5]}, {"step": "Rh(cod)(Cp)* → Rh(cyclo[CCHCHCHCH])(cod)* + H*", "rev-vdW-DF2": [-1.94, 0.51, 8.7, 9.4, 10.0], "r²SCAN+rVV10": [-2.09, 0.53, 8.5, 9.3, 9.8], "optB88-vdW": [-1.91, 0.46, 9.2, 9.8, 10.3], "RPBE": [-1.05, 0.65, 7.2, 8.2, 8.9], "bonds_at_the_saddle": "C–H 1.43 Å", "log10_prefactor": 13.9}, {"step": "Rh(cyclo[CCHCHCHCH])(cod)* → Rh(cod)* + cyclo[CCHCHCHCH]*", "rev-vdW-DF2": [0.57, 0.72, 5.7, 7.0, 7.9], "r²SCAN+rVV10": [0.56, 0.74, 5.5, 6.8, 7.8], "optB88-vdW": [0.55, 0.67, 6.2, 7.4, 8.3], "RPBE": [0.36, 0.54, 7.6, 8.6, 9.2], "bonds_at_the_saddle": "Rh–C 3.29 Å", "log10_prefactor": 13.3}, {"step": "Rh(cod)* → Rh(cyclo[CH2CH2CHCHCH2CHCHCH])* + H*", "rev-vdW-DF2": [0.12, 0.98, 3.3, 4.9, 6.0], "r²SCAN+rVV10": [0.09, 0.9, 4.1, 5.5, 6.6], "optB88-vdW": [0.18, 1.06, 2.4, 4.2, 5.4], "RPBE": [0.2, 1.36, -0.8, 1.5, 3.2], "bonds_at_the_saddle": "C–H 1.18 Å", "log10_prefactor": 13.5}, {"step": "Rh(cyclo[CH2CH2CHCHCH2CHCHCH])* → Rh* + cyclo[CH2CH2CHCHCH2CHCHCH]*", "note": "Its top is the highest of several saddles.", "rev-vdW-DF2": [0.19, 1.14, 1.4, 3.3, 4.5], "r²SCAN+rVV10": [-0.02, 1.01, 2.8, 4.4, 5.5], "optB88-vdW": [0.3, 1.21, 0.6, 2.6, 4.0], "RPBE": [1.02, 1.96, -7.3, -4.0, -1.6], "bonds_at_the_saddle": "Rh–C 2.02 Å", "log10_prefactor": 13.3}, {"step": "cyclo[CH2CH2CHCHCH2CHCHCH]* → cyclo[CH2CHCHCHCH2CHCHCH]* + H*", "rev-vdW-DF2": [-0.43, 0.4, 9.9, 10.5, 10.9], "r²SCAN+rVV10": [-0.5, 0.38, 10.1, 10.6, 11.0], "optB88-vdW": [-0.34, 0.5, 8.9, 9.6, 10.2], "RPBE": [-0.25, 0.55, 8.4, 9.2, 9.8], "bonds_at_the_saddle": "C–H 1.48 Å", "log10_prefactor": 14.0}, {"step": "cyclo[CH2CHCHCHCH2CHCHCH]* → cyclo[CCHCH2CHCHCHCH2CH]* + H*", "rev-vdW-DF2": [0.06, 0.55, 8.6, 9.4, 10.0], "r²SCAN+rVV10": [0.03, 0.55, 8.5, 9.3, 9.9], "optB88-vdW": [0.13, 0.62, 7.8, 8.7, 9.4], "RPBE": [0.11, 0.61, 7.9, 8.8, 9.5], "bonds_at_the_saddle": "C–H 1.62 Å", "log10_prefactor": 14.2}, {"step": "cyclo[CCHCH2CHCHCHCH2CH]* → cyclo[CCCH2CHCHCHCH2CH]* + H*", "rev-vdW-DF2": [-0.12, 0.45, 9.4, 10.1, 10.5], "r²SCAN+rVV10": [-0.14, 0.46, 9.3, 10.0, 10.4], "optB88-vdW": [-0.06, 0.51, 8.8, 9.5, 10.1], "RPBE": [-0.08, 0.5, 8.9, 9.6, 10.1], "bonds_at_the_saddle": "C–H 1.57 Å", "log10_prefactor": 14.0}, {"step": "cyclo[CCCH2CHCHCHCH2CH]* → cyclo[CCCH2CHCHCCH2CH]* + H*", "rev-vdW-DF2": [-0.08, 0.58, 8.2, 9.0, 9.6], "r²SCAN+rVV10": [-0.11, 0.59, 8.0, 8.9, 9.5], "optB88-vdW": [0.08, 0.73, 6.6, 7.7, 8.5], "RPBE": [0.13, 0.79, 6.0, 7.2, 8.1], "bonds_at_the_saddle": "C–H 1.52 Å", "log10_prefactor": 14.1}, {"step": "cyclo[CCCH2CHCHCCH2CH]* → cyclo[CCCH2CHCHCCHCH]* + H*", "rev-vdW-DF2": [-0.29, 0.53, 9.0, 9.7, 10.3], "r²SCAN+rVV10": [-0.36, 0.49, 9.4, 10.1, 10.6], "optB88-vdW": [-0.18, 0.66, 7.6, 8.6, 9.3], "RPBE": [-0.19, 0.64, 7.9, 8.8, 9.5], "bonds_at_the_saddle": "C–H 1.49 Å", "log10_prefactor": 14.4}, {"step": "cyclo[CCCH2CHCHCCHCH]* → cyclo[CCCHCHCCHCHCH]* + H*", "rev-vdW-DF2": [-0.32, 0.69, 7.0, 8.1, 8.8], "r²SCAN+rVV10": [-0.42, 0.64, 7.4, 8.4, 9.2], "optB88-vdW": [-0.28, 0.76, 6.1, 7.4, 8.3], "RPBE": [-0.28, 0.75, 6.2, 7.5, 8.3], "bonds_at_the_saddle": "C–H 1.48 Å", "log10_prefactor": 14.1}, {"step": "cyclo[CCCHCHCCHCHCH]* → CCHCHCHCCHCHC*", "rev-vdW-DF2": [-0.56, 0.98, 3.1, 4.8, 6.1], "r²SCAN+rVV10": [-0.74, 0.96, 3.2, 4.9, 6.2], "optB88-vdW": [-0.52, 1.02, 2.5, 4.4, 5.7], "RPBE": [-0.53, 1.0, 2.8, 4.6, 5.9], "bonds_at_the_saddle": "C–C 1.95 Å", "log10_prefactor": 13.4}, {"step": "CCHCHCHCCHCHC* → CHCHCHC* + CCHCHC*", "rev-vdW-DF2": [0.26, 1.37, -0.4, 2.1, 3.9], "r²SCAN+rVV10": [0.2, 1.45, -1.3, 1.3, 3.2], "optB88-vdW": [0.35, 1.34, -0.1, 2.3, 4.1], "RPBE": [0.24, 1.23, 1.1, 3.3, 4.9], "bonds_at_the_saddle": "C–C 1.98 Å", "log10_prefactor": 14.1}, {"step": "Rh* → Rh(s)", "reaction_energy_eV": {"rev-vdW-DF2": -1.55, "r²SCAN+rVV10": -1.62, "optB88-vdW": -1.47, "RPBE": -1.36}}, {"step": "CHCHCHC* → CCHCHC* + H*", "times": "2", "rev-vdW-DF2": [-0.25, 0.33, 10.8, 11.2, 11.5], "r²SCAN+rVV10": [-0.31, 0.3, 11.0, 11.4, 11.7], "optB88-vdW": [-0.21, 0.38, 10.2, 10.7, 11.1], "RPBE": [-0.23, 0.36, 10.4, 10.9, 11.3], "bonds_at_the_saddle": "C–H 1.57 Å", "log10_prefactor": 14.1}, {"step": "cyclo[CCHCHCHCH]* + H* → (Cp)*", "rev-vdW-DF2": [-0.69, 0.45, 8.5, 9.4, 10.0], "r²SCAN+rVV10": [-0.66, 0.5, 8.0, 8.9, 9.6], "optB88-vdW": [-0.74, 0.44, 8.5, 9.4, 10.0], "RPBE": [-0.74, 0.44, 8.5, 9.4, 10.0], "bonds_at_the_saddle": "C–H 1.71 Å", "log10_prefactor": 13.3}, {"step": "(Cp)* + O* → cyclo[CH(O)CHCHCHCH]*", "rev-vdW-DF2": [0.99, 1.55, -3.7, -0.8, 1.2], "r²SCAN+rVV10": [1.1, 1.67, -5.0, -1.9, 0.3], "optB88-vdW": [0.97, 1.53, -3.5, -0.6, 1.4], "RPBE": [0.95, 1.61, -4.4, -1.4, 0.7], "bonds_at_the_saddle": "O–C 1.89 Å", "log10_prefactor": 12.8}, {"step": "cyclo[CH(O)CHCHCHCH]* → CHCHCHCHCHO*", "rev-vdW-DF2": [-0.4, 0.67, 6.6, 7.7, 8.6], "r²SCAN+rVV10": [-0.53, 0.69, 6.4, 7.6, 8.5], "optB88-vdW": [-0.37, 0.67, 6.5, 7.7, 8.6], "RPBE": [-0.3, 0.68, 6.4, 7.6, 8.5], "bonds_at_the_saddle": "C–C 2.02 Å", "log10_prefactor": 13.7}, {"step": "CHCHCHCHCHO* → CHCHCHCHCO* + H*", "rev-vdW-DF2": [-0.44, 0.36, 10.7, 11.1, 11.4], "r²SCAN+rVV10": [0.35, 10.8, 11.2, 11.5], "optB88-vdW": [-0.35, 0.44, 9.8, 10.4, 10.8], "RPBE": [-0.46, 0.35, 10.8, 11.2, 11.5], "bonds_at_the_saddle": "C–H 1.49 Å", "log10_prefactor": 14.3}, {"step": "CHCHCHCHCO* → CCHCHCHCO* + H*", "rev-vdW-DF2": [0.01, 0.6, 8.4, 9.3, 9.9], "r²SCAN+rVV10": [-0.09, 0.59, 8.4, 9.3, 10.0], "optB88-vdW": [0.09, 0.68, 7.5, 8.6, 9.3], "RPBE": [0.07, 0.63, 8.0, 9.0, 9.7], "bonds_at_the_saddle": "C–H 1.56 Å", "log10_prefactor": 14.5}, {"step": "CCHCHCHCO* → CHCHCHC* + CO*", "rev-vdW-DF2": [-0.66, 0.7, 6.7, 8.0, 8.8], "r²SCAN+rVV10": [-0.68, 0.77, 6.0, 7.3, 8.3], "optB88-vdW": [-0.6, 0.71, 6.6, 7.9, 8.8], "RPBE": [-0.77, 0.53, 8.6, 9.5, 10.1], "bonds_at_the_saddle": "C–C 1.82 Å", "log10_prefactor": 14.1}, {"step": "CO* + O* → CO2*", "rev-vdW-DF2": [0.95, 1.43, -2.1, 0.6, 2.5], "r²SCAN+rVV10": [1.12, 1.54, -3.2, -0.3, 1.7], "optB88-vdW": [0.86, 1.39, -1.6, 1.0, 2.9], "RPBE": [0.38, 1.36, -1.2, 1.3, 3.1], "bonds_at_the_saddle": "O–C 1.78 Å", "log10_prefactor": 13.2}, {"step": "CO2* → CO2(g)", "rev-vdW-DF2": [0.17, 0.17, 12.3, 12.4, 12.5], "r²SCAN+rVV10": [0.27, 0.27, 11.3, 11.6, 11.8], "optB88-vdW": [0.23, 0.23, 11.7, 11.9, 12.1], "RPBE": [-0.11, 0.0, 13.0, 13.1, 13.1], "log10_prefactor": 14.0}, {"step": "H* + O* → OH*", "times": "11", "rev-vdW-DF2": [0.29, 1.29, 0.6, 2.9, 4.5], "r²SCAN+rVV10": [0.29, 1.4, -0.6, 1.9, 3.7], "optB88-vdW": [0.25, 1.3, 0.4, 2.8, 4.4], "RPBE": [0.3, 1.27, 0.8, 3.1, 4.7], "bonds_at_the_saddle": "O–H 1.36 Å", "log10_prefactor": 14.2}, {"step": "2 OH* → H2O* + O*", "times": "11/2", "rev-vdW-DF2": [-0.26, 0.11, 12.1, 12.2, 12.2], "r²SCAN+rVV10": [-0.11, 0.26, 10.5, 10.9, 11.1], "optB88-vdW": [-0.26, 0.11, 12.1, 12.2, 12.2], "RPBE": [-0.53, 0.0, 13.0, 13.1, 13.1], "bonds_at_the_saddle": "O–H 1.32 Å, H–O 1.14 Å", "log10_prefactor": 13.2}, {"step": "H2O* → H2O(g)", "times": "11/2", "rev-vdW-DF2": [0.5, 0.5, 10.1, 10.8, 11.3], "r²SCAN+rVV10": [0.64, 0.64, 8.6, 9.6, 10.2], "optB88-vdW": [0.51, 0.51, 10.0, 10.7, 11.2], "RPBE": [0.08, 0.08, 13.0, 13.1, 13.1], "log10_prefactor": 15.2}]}, {"dose": "O3", "sum": "3 CCHCHC* + 69/2 O3(g) → 12 CO2(g) + 69/2 O2(g) + 3 H2O(g) + 15/2 O*", "steps": [{"step": "O3(g) → O2* + O*", "times": "69/2", "note": "No minimum was found for O3*, whose pieces stand for it.", "rev-vdW-DF2": [-5.22, 0.0, 5.1, 5.0, 5.0], "r²SCAN+rVV10": [-5.83, 0.0, 5.1, 5.0, 5.0], "optB88-vdW": [-5.32, 0.0, 5.1, 5.0, 5.0], "RPBE": [-4.15, 0.0, 5.1, 5.0, 5.0]}, {"step": "CCHCHC* + O* → CCHCHCO*", "times": "3", "rev-vdW-DF2": [0.0, 1.73, -4.7, -1.5, 0.8], "r²SCAN+rVV10": [0.07, 1.94, -6.9, -3.3, -0.8], "optB88-vdW": [-0.02, 1.65, -3.8, -0.8, 1.4], "RPBE": [-0.1, 1.61, -3.4, -0.4, 1.7], "bonds_at_the_saddle": "C–O 1.89 Å", "log10_prefactor": 13.8}, {"step": "CCHCHCO* → CHCHC* + CO*", "times": "3", "rev-vdW-DF2": [-0.43, 0.87, 4.9, 6.5, 7.6], "r²SCAN+rVV10": [0.92, 4.3, 6.0, 7.2], "optB88-vdW": [-0.42, 0.87, 4.9, 6.5, 7.6], "RPBE": [-0.56, 0.68, 6.9, 8.1, 9.0], "bonds_at_the_saddle": "C–C 1.80 Å", "log10_prefactor": 14.1}, {"step": "CHCHC* → CCHC* + H*", "times": "3", "rev-vdW-DF2": [0.23, 0.75, 6.4, 7.6, 8.4], "r²SCAN+rVV10": [0.19, 0.75, 6.4, 7.6, 8.4], "optB88-vdW": [0.32, 0.84, 5.5, 6.8, 7.8], "RPBE": [0.29, 0.81, 5.8, 7.1, 8.0], "bonds_at_the_saddle": "C–H 1.63 Å", "log10_prefactor": 14.2}, {"step": "CCHC* → CHC* + C*", "times": "3", "rev-vdW-DF2": [-0.02, 1.13, 2.1, 4.2, 5.6], "r²SCAN+rVV10": [-0.18, 1.13, 2.2, 4.2, 5.6], "optB88-vdW": [0.04, 1.13, 2.2, 4.2, 5.6], "RPBE": [0.07, 1.18, 1.6, 3.7, 5.2], "bonds_at_the_saddle": "C–C 2.15 Å", "log10_prefactor": 14.1}, {"step": "CHC* + O* → CHCO*", "times": "3", "rev-vdW-DF2": [-0.22, 1.61, -4.2, -1.2, 0.9], "r²SCAN+rVV10": [-0.03, 1.78, -6.0, -2.7, -0.3], "optB88-vdW": [-0.32, 1.57, -3.7, -0.8, 1.3], "RPBE": [-0.56, 1.57, -3.8, -0.9, 1.2], "bonds_at_the_saddle": "C–O 1.90 Å", "log10_prefactor": 13.0}, {"step": "CHCO* → CO* + CH*", "times": "3", "rev-vdW-DF2": [-1.19, 0.24, 11.0, 11.4, 11.7], "r²SCAN+rVV10": [-1.33, 0.2, 11.4, 11.8, 12.0], "optB88-vdW": [-1.13, 0.32, 10.1, 10.7, 11.0], "RPBE": [-1.11, 0.31, 10.2, 10.8, 11.1], "bonds_at_the_saddle": "C–C 1.59 Å", "log10_prefactor": 13.5}, {"step": "O2* → O2(g)", "times": "69/2", "rev-vdW-DF2": [1.7, 1.7, -1.0, 2.1, 4.2], "r²SCAN+rVV10": [1.71, 1.71, -1.1, 2.0, 4.1], "optB88-vdW": [1.73, 1.73, -1.3, 1.8, 3.9], "RPBE": [0.92, 0.92, 7.3, 8.9, 10.0], "log10_prefactor": 17.0}, {"step": "CH* + O* → HCO*", "times": "3", "rev-vdW-DF2": [0.4, 1.68, -4.6, -1.5, 0.7], "r²SCAN+rVV10": [0.52, 1.84, -6.3, -2.9, -0.4], "optB88-vdW": [0.36, 1.69, -4.6, -1.5, 0.7], "RPBE": [0.28, 1.66, -4.4, -1.3, 0.9], "bonds_at_the_saddle": "C–O 1.81 Å", "log10_prefactor": 13.3}, {"step": "HCO* → CO* + H*", "times": "3", "rev-vdW-DF2": [-1.08, 0.34, 10.3, 10.8, 11.2], "r²SCAN+rVV10": [-1.15, 0.31, 10.7, 11.2, 11.5], "optB88-vdW": [-1.01, 0.39, 9.8, 10.4, 10.9], "RPBE": [-1.15, 0.35, 10.2, 10.8, 11.2], "bonds_at_the_saddle": "C–H 1.19 Å", "log10_prefactor": 13.9}, {"step": "C* + O* → CO*", "times": "3", "rev-vdW-DF2": [-0.96, 1.84, -6.1, -2.7, -0.3], "r²SCAN+rVV10": [-0.79, 2.03, -8.2, -4.4, -1.8], "optB88-vdW": [-1.0, 1.84, -6.1, -2.7, -0.3], "RPBE": [-1.24, 1.8, -5.7, -2.4, 0.0], "bonds_at_the_saddle": "C–O 1.86 Å", "log10_prefactor": 13.5}, {"step": "CO* + O* → CO2*", "times": "12", "values": "as above"}, {"step": "CO2* → CO2(g)", "times": "12", "values": "as above"}, {"step": "H* + O* → OH*", "times": "3", "values": "as above"}, {"step": "OH* + H* → H2O*", "times": "3", "rev-vdW-DF2": [0.03, 0.95, 4.0, 5.8, 7.0], "r²SCAN+rVV10": [0.17, 1.14, 2.0, 4.1, 5.5], "optB88-vdW": [-0.01, 0.94, 4.1, 5.8, 7.0], "RPBE": [-0.24, 0.77, 5.9, 7.3, 8.3], "bonds_at_the_saddle": "O–H 1.53 Å", "log10_prefactor": 14.1}, {"step": "H2O* → H2O(g)", "times": "3", "values": "as above"}]}]}, "competing_reactions": {"fastest_steps_of_each_reactant_and_ligand": {"Rh(cod)(Cp)*": [{"step": "Rh(cod)(Cp)* → Rh(cyclo[CCHCHCHCH])(cod)* + H*", "values": "as above"}, {"step": "Rh(cod)(Cp)* → Rh(cod)* + (Cp)*", "note": "Its top isn't a converged saddle, but is held where a learned potential's was.", "rev-vdW-DF2": [-2.05, 7.8, 8.6, 9.2], "r²SCAN+rVV10": [-2.19, 0.5, 7.6, 8.4, 9.0], "optB88-vdW": [-2.1, 0.4, 8.7, 9.3, 9.8], "RPBE": [-1.43, 0.6, 6.5, 7.5, 8.2], "log10_prefactor": 12.8}, {"step": "Rh(cod)(Cp)* → Rh(cyclo[CH2CH2CHCHCH2CHCHCH])(Cp)* + H*", "rev-vdW-DF2": [-1.56, 0.83, 5.7, 7.0, 8.0], "r²SCAN+rVV10": [-1.82, 0.88, 5.2, 6.6, 7.6], "optB88-vdW": [-1.47, 0.77, 6.3, 7.5, 8.4], "RPBE": [-0.27, 0.9, 5.0, 6.4, 7.5], "bonds_at_the_saddle": "C–H 1.56 Å", "log10_prefactor": 14.3}, {"step": "Rh(cod)(Cp)* → Rh(cod)Cp(g)", "rev-vdW-DF2": [1.54, 1.54, 1.6, 4.4, 6.3], "r²SCAN+rVV10": [1.93, 1.93, -2.5, 1.0, 3.5], "optB88-vdW": [1.51, 1.51, 2.0, 4.8, 6.6], "RPBE": [-0.18, 0.0, 13.0, 13.1, 13.1], "log10_prefactor": 18.0}], "cod*": [{"step": "cod* → cyclo[CH2CH2CHCHCH2CHCHCH]* + H*", "rev-vdW-DF2": [-0.63, 0.23, 11.5, 11.7, 11.9], "r²SCAN+rVV10": [-0.7, 0.22, 11.5, 11.7, 11.9], "optB88-vdW": [-0.54, 0.31, 10.6, 11.0, 11.3], "RPBE": [-0.46, 0.35, 10.1, 10.6, 11.0], "bonds_at_the_saddle": "C–H 1.33 Å", "log10_prefactor": 13.7}, {"step": "cod* + O* → cyclo[CH2CH2CHCHCH2CHCHCH]* + OH*", "rev-vdW-DF2": [-0.34, 1.02, 3.6, 5.3, 6.5], "r²SCAN+rVV10": [-0.41, 1.09, 2.9, 4.7, 6.0], "optB88-vdW": [-0.29, 1.12, 2.6, 4.4, 5.8], "RPBE": [-0.16, 1.18, 1.9, 3.9, 5.3], "bonds_at_the_saddle": "C–H 1.42 Å, H–O 1.44 Å", "log10_prefactor": 14.3}, {"step": "cod* → cod(g)", "rev-vdW-DF2": [2.06, 2.06, -3.5, 0.4, 3.1], "r²SCAN+rVV10": [2.57, 2.57, -9.0, -4.1, -0.8], "optB88-vdW": [1.95, 1.95, -2.3, 1.3, 3.9], "RPBE": [-0.06, 0.0, 13.0, 13.1, 13.1], "log10_prefactor": 18.5}], "(Cp)*": [{"step": "(Cp)* → cyclo[CCHCHCHCH]* + H*", "rev-vdW-DF2": [0.69, 1.13, 2.8, 4.7, 6.0], "r²SCAN+rVV10": [0.66, 1.16, 2.6, 4.5, 5.9], "optB88-vdW": [0.74, 1.19, 2.3, 4.2, 5.6], "RPBE": [0.74, 1.19, 2.3, 4.2, 5.6], "bonds_at_the_saddle": "C–H 1.71 Å", "log10_prefactor": 14.7}, {"step": "(Cp)* → CHCHCHCHCH*", "rev-vdW-DF2": [0.36, 1.14, 1.6, 3.6, 5.0], "r²SCAN+rVV10": [0.31, 1.17, 1.3, 3.3, 4.8], "optB88-vdW": [0.44, 1.2, 0.9, 3.0, 4.5], "RPBE": [1.23, 0.6, 2.8, 4.3], "bonds_at_the_saddle": "C–C 1.99 Å", "log10_prefactor": 13.6}, {"step": "(Cp)* + O* → cyclo[CCHCHCHCH]* + OH*", "rev-vdW-DF2": [0.98, 1.73, -3.6, -0.7, 1.5], "r²SCAN+rVV10": [0.95, 1.82, -4.6, -1.4, 0.8], "optB88-vdW": [1.0, 1.76, -4.0, -0.9, 1.2], "RPBE": [1.04, 1.77, -4.0, -1.0, 1.2], "bonds_at_the_saddle": "C–H 1.57 Å, H–O 1.13 Å", "log10_prefactor": 14.6}]}, "the_precursor_alone": {"about": "One dose and purge of the precursor on the clean face at 400 °C, in rev-vdW-DF2's simulation.", "gases_given_off_less_taken_up_per_nm2": {"H2(g)": 7.0, "Rh(cod)Cp(g)": -1.3}, "left_on_each_nm2": {"CCHCHC*": 4.2, "C*": 0.19}, "one_of_its_routes": "Rh(cod)Cp(g) → Rh(s) + 13/4 CCHCHC* + 21/4 H2(g)", "steps": [{"step": "Rh(cod)Cp(g) → Rh(cod)(Cp)*", "values": "as above"}, {"step": "Rh(cod)(Cp)* → Rh(cyclo[CCHCHCHCH])(cod)* + H*", "values": "as above"}, {"step": "Rh(cyclo[CCHCHCHCH])(cod)* → Rh(cod)* + cyclo[CCHCHCHCH]*", "values": "as above"}, {"step": "Rh(cod)* → Rh(cyclo[CH2CH2CHCHCH2CHCHCH])* + H*", "values": "as above"}, {"step": "Rh(cyclo[CH2CH2CHCHCH2CHCHCH])* → Rh* + cyclo[CH2CH2CHCHCH2CHCHCH]*", "values": "as above"}, {"step": "cyclo[CH2CH2CHCHCH2CHCHCH]* → cyclo[CH2CHCHCHCH2CHCHCH]* + H*", "values": "as above"}, {"step": "cyclo[CH2CHCHCHCH2CHCHCH]* → cyclo[CCHCH2CHCHCHCH2CH]* + H*", "values": "as above"}, {"step": "cyclo[CCHCH2CHCHCHCH2CH]* → cyclo[CCCH2CHCHCHCH2CH]* + H*", "values": "as above"}, {"step": "cyclo[CCCH2CHCHCHCH2CH]* → cyclo[CCCH2CHCHCCH2CH]* + H*", "values": "as above"}, {"step": "cyclo[CCCH2CHCHCCH2CH]* → cyclo[CCCH2CHCHCCHCH]* + H*", "values": "as above"}, {"step": "cyclo[CCCH2CHCHCCHCH]* → cyclo[CCCHCHCCHCHCH]* + H*", "values": "as above"}, {"step": "cyclo[CCCHCHCCHCHCH]* → CCHCHCHCCHCHC*", "values": "as above"}, {"step": "cyclo[CCHCHCHCH]* → CHCHCHCHC*", "rev-vdW-DF2": [-0.57, 0.85, 4.3, 5.8, 6.9], "r²SCAN+rVV10": [-0.67, 0.87, 4.1, 5.6, 6.7], "optB88-vdW": [-0.51, 0.9, 3.8, 5.4, 6.5], "RPBE": [-0.5, 0.89, 3.9, 5.4, 6.6], "bonds_at_the_saddle": "C–C 1.98 Å", "log10_prefactor": 13.3}, {"step": "CHCHCHCHC* → CCHCHCHC* + H*", "rev-vdW-DF2": [-0.23, 0.39, 10.6, 11.1, 11.6], "r²SCAN+rVV10": [-0.3, 0.35, 11.0, 11.5, 11.9], "optB88-vdW": [-0.21, 0.42, 10.2, 10.8, 11.3], "RPBE": [-0.27, 0.37, 10.8, 11.3, 11.7], "bonds_at_the_saddle": "C–H 1.50 Å", "log10_prefactor": 14.5}, {"step": "CCHCHCHC* → CHCHCHC* + C*", "times": "3/4", "rev-vdW-DF2": [0.58, 1.68, -4.7, -1.6, 0.5], "r²SCAN+rVV10": [0.44, 1.68, -4.7, -1.7, 0.5], "optB88-vdW": [0.71, 1.69, -4.8, -1.8, 0.4], "RPBE": [0.76, 1.72, -5.2, -2.0, 0.2], "bonds_at_the_saddle": "C–C 2.31 Å", "log10_prefactor": 13.1}, {"step": "Rh* → Rh(s)", "values": "as above"}, {"step": "CCHCHCHCCHCHC* → CHCHCHC* + CCHCHC*", "times": "5/4", "values": "as above"}, {"step": "CHCHCHC* → CCHCHC* + H*", "times": "2", "values": "as above"}, {"step": "C* + H* → CH*", "times": "1/2", "rev-vdW-DF2": [-0.28, 0.74, 5.5, 6.9, 7.8], "r²SCAN+rVV10": [-0.17, 0.82, 4.7, 6.2, 7.3], "optB88-vdW": [-0.35, 0.74, 5.5, 6.9, 7.9], "RPBE": [-0.37, 0.73, 5.6, 7.0, 8.0], "bonds_at_the_saddle": "C–H 1.61 Å", "log10_prefactor": 13.4}, {"step": "CH* + C* → CHC*", "times": "1/4", "rev-vdW-DF2": [0.45, 1.33, -1.1, 1.3, 3.1], "r²SCAN+rVV10": [0.57, 1.42, -2.1, 0.5, 2.4], "optB88-vdW": [0.45, 1.31, -1.0, 1.5, 3.2], "RPBE": [0.42, 1.3, -0.8, 1.6, 3.3], "bonds_at_the_saddle": "C–C 2.29 Å", "log10_prefactor": 13.0}, {"step": "CHC* + CH* → CHCHC*", "times": "1/4", "rev-vdW-DF2": [0.07, 1.21, 0.1, 2.3, 3.9], "r²SCAN+rVV10": [0.16, 1.35, -1.4, 1.2, 2.9], "optB88-vdW": [0.0, 1.17, 0.5, 2.7, 4.2], "RPBE": [0.01, 1.19, 0.3, 2.5, 4.1], "bonds_at_the_saddle": "C–C 2.00 Å", "log10_prefactor": 13.0}, {"step": "CCHCHCHC* + CHCHC* → CCHCHCHCCHCHC*", "times": "1/4", "rev-vdW-DF2": [-0.22, 1.1, 1.2, 3.2, 4.7], "r²SCAN+rVV10": [-0.16, 1.21, -0.1, 2.2, 3.8], "optB88-vdW": [-0.2, 1.08, 1.4, 3.4, 4.8], "RPBE": [-0.06, 1.16, 0.5, 2.7, 4.2], "bonds_at_the_saddle": "C–C 2.01 Å", "log10_prefactor": 12.9}, {"step": "2 H* → H2*, with no saddle by assumption", "times": "21/4", "note": "Many starts of H2* fell apart as they relaxed on the learned potential PET-MAD, so the simulation lets it split and rejoin with no saddle, beside any path that has one. DFT didn't test that.", "reaction_energy_eV": {"rev-vdW-DF2": 0.57, "r²SCAN+rVV10": 0.62, "optB88-vdW": 0.53, "RPBE": 0.53}}, {"step": "H2* → H2(g)", "times": "21/4", "rev-vdW-DF2": [9.4, 10.2, 10.7], "r²SCAN+rVV10": [0.65, 0.65, 7.4, 8.6, 9.3], "optB88-vdW": [0.39, 0.39, 10.3, 10.9, 11.3], "RPBE": [0.22, 0.22, 12.0, 12.3, 12.6], "log10_prefactor": 14.3}]}, "by_thermodynamics": {"about": "Each reactant's most favourable overall reaction by itself or with the film, whatever its rate, among the calculated solids and this network's gases, by rev-vdW-DF2's free energy at 300 °C.", "Rh(cod)Cp": {"reaction": "Rh(cod)Cp(g) → Rh(s) + 35/4 C(s) + 17/4 CH4(g)", "electronic energy, and free energy at 200, 300 and 400 °C with each gas at 1 bar, in eV": {"rev-vdW-DF2": [-5.31, -7.59, -8.02, -8.43], "r²SCAN+rVV10": [-5.47, -7.75, -8.17, -8.58], "optB88-vdW": [-5.5, -7.78, -8.2, -8.61], "RPBE": [-4.63, -6.91, -7.34, -7.74]}, "agreement": "The functionals agree on the sign at 300 °C, where they differ by up to 0.86 eV, or 11% of its mean size."}, "O3": {"reaction": "3/2 Rh(s) + O3(g) → 3/2 RhO2(s)", "electronic energy, and free energy at 200, 300 and 400 °C with each gas at 1 bar, in eV": {"rev-vdW-DF2": [-5.55, -4.43, -4.21, -3.99], "r²SCAN+rVV10": [-6.35, -5.22, -5.01, -4.79], "optB88-vdW": [-5.94, -4.82, -4.6, -4.38], "RPBE": [-4.22, -3.1, -2.88, -2.67]}, "agreement": "The functionals agree on the sign at 300 °C, where they differ by up to 2.13 eV, or 51% of its mean size."}}, "decomposition_in_the_gas": {"method": "Single points in Gaussian bases in our DFT code, on PBE0-D3(BJ) structures, for the single steps that a search with the learned potential OrbMol-v2 found likeliest. Saddles have transition-state theory's rates, and bonds that break without one a ceiling, from rejoining at every collision. The rates are for 10 Pa of the vapour in 100 Pa of N2, and are forward ones alone, so less is lost where the products rejoin. Surfaces, chains and routes of several steps aren't counted, and can be far faster. Against 5 measured rates of silanes' and aluminium alkyls' eliminations at high pressure, the rates were off by a mean factor of 18.1 in ωB97M-V, 19.8 in PBE0-D3(BJ) and 86.0 in r²SCAN-D4. As free-energy barriers, in ωB97M-V, 8 differences between them of over 0.2 eV (0.68 on average) were 29% off, and 100% had the right sign. So ωB97M-V missed our pass mark (tenfold, with differences under 50% off and 85% right in sign). No transition metal's rate was checked, nor the slowing at low pressure. These rates aren't in the simulation.", "Rh(cod)Cp": {"fastest_at_400_°C": "Rh(cod)Cp → RhCp + cod", "doubts": ["A cyclic diene can pass its hydrogens to the metal and on to another ligand, or lose them as H2, in several steps, which the total lacks.", "Some of these results are doubtful; see the notes after them."], "log10 of a ceiling on the calculated channels' forward rate per second at 200, 300 and 400 °C": {"ωB97M-V": [-16.3, -9.9, -5.5], "PBE0-D3(BJ)": [-18.6, -11.9, -7.1], "r²SCAN-D4": [-21.1, -14.0, -8.9], "ωB97M(2)": [-23.5, -15.9, -10.6], "CCSD(T)": [-22.4, -15.0, -9.7]}, "notes_on_the_results": {"doubts": ["The fastest channel, Rh(cod)Cp → RhCp + cod, needs a change of spin, so its real rate may be lower by many powers of ten.", "ωB97M-V's energy of Rh(cod)Cp → RhCp + cod is 55 kJ/mol below CCSD(T)'s 396 (both electronic), so the main value is unsure."]}}, "O3": {"fastest_at_400_°C": "O3 → O2 + O", "log10 of a ceiling on the calculated channels' forward rate per second at 200, 300 and 400 °C": {"ωB97M-V": [0.5, 1.8, 2.7], "PBE0-D3(BJ)": [0.5, 1.8, 2.7], "r²SCAN-D4": [-1.4, 0.2, 1.4], "ωB97M(2)": [0.3, 1.6, 2.5], "CCSD(T)": [-1.6, 0.1, 1.3]}}}}, "simulated_growth": {"about": "Simulated every 25 °C. Growth is the metal's atoms a nm² in the last cycle, and counts from 0.15. It's unlimited, as in chemical vapour deposition, if it's over 30 or if a dose of the precursor by itself still deposits over a quarter as much after 200 to 1,900 s of it, on the shared steps, which lack any traps or routes that this cycle's add. That deposit may then still be changing, by tenfold or more. What one reactant deposits otherwise is named at about that share, and etching is a net loss of the metal. Such rates assume an endless supply of gas. Self-limited growth needn't be saturated, since the cycle may clear the residues that stop a reactant by itself. A window is where growth is self-limited, the metal's share of the deposit is within 9 at.% of the film's, the precursor doesn't go on depositing with its residues, and no foreign solid is named. One is named only if it's favoured at the end of every dose (in unlimited growth, of the precursor's), among the elements and the incomplete set of compounds, nearly all binary, that were calculated. The face also has to hold over one atom a nm² of each of its foreign elements, even if only in whole ligands, so a solid may be favoured within a window too. Of several, the one that gains most for each of its atoms is named, though another may be more stable. Wherever growth passed those tests as self-limited, up to five cycles were also run with the precursor's dose 100 times as long, and likewise with that of any co-reactant with Al or Zn. The precursor's part of a deposit is its metal, and that co-reactant's is all the rest. Unless that part was then under 4.5 atoms a nm², or under 7.5 times the usual growth, whole runs followed with the dose 10 and 100 times as long, and one that swings gives its mean. A rise from one length to the next is steep if each usual dose's length adds over 0.15 atoms a nm², and over a quarter of the usual growth. Growth doesn't count as self-limited where that part passes 45 atoms a nm² (80 for the precursor on a metal, with a co-reactant of Si or B, or with one of Al or Zn where the precursor alone deposits under 0.15) with or after a steep rise, even if it then levels off. Where the hundredfold dose gave under 45, but over 13.5 and over 22.5 times the usual growth, a dose 1,000 times as long was run too, which counts only if its own rise is steep. All those runs start from the clean face, which a longer dose can poison sooner, so a rise can be missed. The amounts are given up to 400 °C, and not for the further runs. All four functionals put every checked deposition from a halide, a carbonyl or RuO4 too far uphill, by about half of its enthalpy's mean size, so a lack of growth, or etching, may be false even where they agree.", "doubt": "The precursor's carbon has no sink in the model's main runs, so any that stays shuts the face, and limits the growth by assumption. A lack of deposition by the precursor alone, or a window's upper end, is therefore no sign that it's stable. In the other limit, if its carbon can also become graphite with no barrier, which may be too easy, the precursor alone first goes on depositing at 375 °C in rev-vdW-DF2. Only bare C atoms and chains become graphite, so any other fragments can jam the face, and delay that by over 100 K. RhO2 leaves as fast as its vapour pressure in the model allows at 350 °C in RPBE. That rate is an upper bound, and the pressure can be several powers of ten off, so any etching, onset or end of growth there is unsure. Whether rev-vdW-DF2 has a window rests on which adsorbates are assumed to crowd each other.", "rev-vdW-DF2": {"outcomes": {"50 to 225 °C": "no growth of Rh, with solid RhO2 favoured", "250 to 650 °C": "self-limited growth"}, "°C": [100, 150, 200, 250, 300, 350, 400], "Rh in a cycle": [0, 0, 0, 1.7, 1.7, 1.6, 1.7], "Rh from the precursor alone, with no sink for its carbon": [0, 0, 0, 0, 0, 0, 0], "Rh from the precursor alone, if its residues can form solids, and its carbon graphite, with no barrier": [0, 0, 0, 0, 0, 0, 1.6], "C left in broken ligands by its first dose": [8.2, 8.2, 9.7, 18, 18, 18, 17], "at_225_°C_where_the_cycles_give_no_growth": {"left_on_each_nm2": {"O*": 16, "RhO(cod)*": 2.3, "CCHC*": 0.3}, "most_limiting_step": "The face is still slowly filling with C, of which the doses remove less than they bring."}}, "r²SCAN+rVV10": {"outcomes": {"50 to 225 °C": "no growth of Rh, with solid RhO2 favoured", "250 °C": "self-limited growth, with solid Rh2O3 favoured", "275 to 650 °C": "self-limited growth"}, "°C": [100, 150, 200, 250, 300, 350, 400], "Rh in a cycle": [0, 0, 0, 1.6, 1.7, 1.7, 1.6], "Rh from the precursor alone, with no sink for its carbon": [0, 0, 0, 0, 0, 0, 0], "Rh from the precursor alone, if its residues can form solids, and its carbon graphite, with no barrier": [0, 0, 0, 0, 0, 0, 0.73], "C left in broken ligands by its first dose": [8.3, 8.7, 10, 18, 18, 18, 18], "at_225_°C_where_the_cycles_give_no_growth": {"left_on_each_nm2": {"O*": 16, "RhO(cod)*": 2.4, "CCHC*": 0.14}}}, "optB88-vdW": {"outcomes": {"50 to 225 °C": "no growth of Rh, with solid RhO2 favoured", "250 to 650 °C": "self-limited growth"}, "°C": [100, 150, 200, 250, 300, 350, 400], "Rh in a cycle": [0, 0, 0, 1.9, 1.8, 1.8, 1.8], "Rh from the precursor alone, with no sink for its carbon": [0, 0, 0.023, 0, 0, 0, 0], "Rh from the precursor alone, if its residues can form solids, and its carbon graphite, with no barrier": [0, 0, 0.023, 0, 0, 0.0087, 0.7], "C left in broken ligands by its first dose": [8.4, 8.6, 9.2, 18, 18, 18, 18], "at_225_°C_where_the_cycles_give_no_growth": {"left_on_each_nm2": {"O*": 16, "RhO(cod)*": 2.4, "CCHC*": 0.11}}}, "RPBE": {"outcomes": {"50 to 350 °C": "no growth of Rh, with solid RhO2 favoured", "375 to 425 °C": "no growth of Rh", "450 to 650 °C": "etching"}, "°C": [100, 150, 200, 250, 300, 350, 400], "Rh in a cycle": [0, 0, 0, 0, 0, -0.068, -0.13], "Rh from the precursor alone, with no sink for its carbon": [0, 0, 0, 0, 0, 0, 0], "Rh from the precursor alone, if its residues can form solids, and its carbon graphite, with no barrier": [0, 0, 0, 0, 0, 0, 0], "C left in broken ligands by its first dose": [0, 0, 0, 0, 0, 0, 0], "at_400_°C_where_the_cycles_give_no_growth": {"left_on_each_nm2": {"O*": 7.9}}}, "rev-vdW-DF2, if every adsorbate crowds every other": {"50 to 250 °C": "no growth of Rh, with solid RhO2 favoured", "275 to 325 °C": "no growth of Rh, with solid C favoured", "350 to 525 °C": "self-limited growth, with solid C favoured", "550 to 650 °C": "self-limited growth"}}, "one_simulated_cycle": {"about": "Cycle 3 of rev-vdW-DF2's simulation at 325 °C, on each nm². Only the largest amounts are given.", "doses": [{"dose": "Rh(cod)Cp", "gases_given_off_less_taken_up": {"H2(g)": 5.1, "H2O(g)": 4.5, "CO2(g)": 2.3, "Rh(cod)Cp(g)": -1.6, "CO(g)": 1.1}, "left_after_its_purge": {"O*": 3.5, "CCHCHC*": 3.5, "CCHC*": 1.1}}, {"dose": "O3", "gases_given_off_less_taken_up": {"O2(g)": 23000000, "O3(g)": -16000000, "CO2(g)": 17, "H2O(g)": 4.0, "CO(g)": 0.45, "H2(g)": 0.14}, "left_after_its_purge": {"O*": 14}}]}, "simulated_window_up_to_400_°C": {"rev-vdW-DF2": "250 to 400 °C", "r²SCAN+rVV10": "275 to 400 °C", "optB88-vdW": "250 to 400 °C", "RPBE": "none", "agreement": "The functionals disagree on whether there is one.", "rev-vdW-DF2, if every adsorbate crowds every other": "none", "rev-vdW-DF2, if the steps whose tops weren't found have no barrier": "250 to 400 °C", "what the precursor's own deposition leaves of each window if its carbon can also become graphite with no barrier": {"rev-vdW-DF2": "250 to 350 °C", "r²SCAN+rVV10": "275 to 375 °C", "optB88-vdW": "250 to 375 °C"}, "caveat": "Within rev-vdW-DF2's window, a long dose of the precursor by itself favours solid C. It might go on decomposing on that solid, which the model can't show, so a real window may end far lower.", "solids_within_a_cycle": "At 325 °C rev-vdW-DF2 favours solid C after Rh(cod)Cp, by 0.88 eV an atom; and RhO2 after O3, by 1.15 eV an atom. The model keeps such atoms on top, for another dose to remove, so a real film may be less pure, or that solid.", "self-limited growth, without the window's other conditions": {"rev-vdW-DF2": "250 to 400 °C", "r²SCAN+rVV10": "250 to 400 °C", "optB88-vdW": "250 to 400 °C", "RPBE": "none"}}}